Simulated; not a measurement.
{"formula": "Sm(SeO3)Cl", "space_group": "Pnma", "property": "point defect", "of": {"defect": "Zr on Sm's site"}, "method": {"name": "HSE06 supercell at one k-point, with the atoms held where r²SCAN left them after a search in PBEsol, and corrected for its size", "program": "VASP 6.6.1, with our DFT code for the band gap and the permittivities, and pydefect 0.10.1 for the correction"}, "notes": ["Charges from +1 to −3 were calculated, in a supercell of 48 atoms whose images lie 10.2 Å apart. There, at one mean-value k-point, away from Γ, VASP relaxed 20 defect structures with PBEsol, and then, with r²SCAN, the best at each charge that the defect held. A relaxation stops, often at its first step in the second functional, once it is predicted to gain under 4 meV more in the first or 8 meV in the second, and that gain is counted. One that runs out of steps may have up to 50 meV left. The size correction (after Kumagai and Oba) uses a static permittivity of 7.7 to 9.0 by axis.", "Where Zr has a partly filled d or f shell, its levels are less sure, since its structures and spins come from semilocal functionals, and a hybrid too can misplace such a shell.", "Each charge's spin was chosen at a k-point that splits degenerate levels, and in PBEsol unless another came close there, so a higher one may be the true one. Only the nearest neighbours are listed, so longer bonds may be left out.", "The remaining notes are on the crystal's structure and ground state.", "Sm is calculated as trivalent, with its 4f electrons held in the core, so their moment and levels are left out. Its PAW file is pslibrary's, regenerated with an added f projector that was set by agreement with VASP.", "Sm's empty 4f level may really lie below the conduction band, and narrow the gap.", "The gap in r²SCAN is usually too narrow, unless a real 4f level lies inside it."], "caution": "Some of these results are doubtful; see the notes after them.", "structure": {"cell": {"a": 7.38, "b": 7.104, "c": 8.974}, "sites": [["Sm", "4c", 0.1087, 0.25, 0.0382], ["Se", "4c", 0.213, 0.25, 0.6308], ["Cl", "4c", 0.4438, 0.25, 0.1823], ["O", "4c", 0.2519, 0.25, 0.8145], ["O", "8d", 0.143, 0.5754, 0.0688]], "relaxed_in": "r²SCAN", "starting_structure": "a calculated one from the Materials Project"}, "values": {"host_band_gap_eV": 6.04, "stable_charges": null, "transition_levels": [{"charges": "+1/-1", "above_valence_band_eV": 3.89, "below_conduction_band_eV": 2.15}, {"charges": "-1/-3", "above_valence_band_eV": null, "below_conduction_band_eV": null}]}, "ground_state": {"method": "r²SCAN", "program": "our DFT code", "energy_above_hull_meV_per_atom": 0, "magnetic_order_without_4f_moments": "none"}, "notes_on_the_results": {"notes": ["VASP then ran HSE06 on five of the defect's structures and on the perfect cell, with the atoms held. Those are the states that were stable in r²SCAN or might become so, with any other spin that lay lowest in PBEsol but that neither of the two could hold, and the hybrid hasn't tested any other charge. The valence-band top is the perfect cell's highest level, moved by r²SCAN's step from its k-point to the true top, and the gap of 6.0 eV is HSE06's by our DFT code. The 4f electrons of Sm are held in the core, so any band edge, level or trapping that they would bring is left out.", "The study in r²SCAN has these doubts. At a charge of −3, but for the move of the conduction-band bottom to HSE06's, electrons are bound hardly more deeply than in the perfect crystal, if at all, and may lie on the host. So that charge isn't counted. Whether a charge more negative than −1 is stable isn't known, since that turns on an energy that this method can't give. The hybrid ran only on its structures, so a level beside a charge of −3 isn't settled here either.", "As the Fermi level rises through the gap, the defect's charge seems to go from +1 to −1, then −3. (+1/−1) lies 3.89 eV above the valence-band top and 2.15 eV below the conduction-band bottom. It takes more than one electron at once, but there the charge 0 lies 0.07 eV higher, so near that a negative U isn't shown. (−1/−3) isn't settled, and came out 4.71 eV above the valence-band top and 1.33 eV below the conduction-band bottom. It takes more than one electron at once (negative U), and there the charge −2 lies 0.28 eV higher.", "Counting from the valence-band top, the study from r²SCAN's energies, in the same gap, has (+1/−1) at 3.84 eV; (−1/−3) at 4.59 eV. Not all of that study's levels are settled.", "At a charge of +1, it has 5 O at 2.05 to 2.23 Å and 2 Cl at 2.59 to 2.63 Å, where Sm had 5 O at 2.27 to 2.43 Å and 2 Cl at 2.79 Å. At a charge of −1, it has 5 O at 1.86 to 2.40 Å and 2 Cl at 2.70 to 2.83 Å, where Sm had 5 O at 2.27 to 2.43 Å and 2 Cl at 2.79 Å, and lies 0.3 Å off the site, and one O atom has moved 0.7 Å off its site. At a charge of −3, it has 5 O at 1.90 to 2.42 Å and 1 Cl at 2.69 Å, where Sm had 5 O at 2.27 to 2.43 Å and 2 Cl at 2.79 Å (of which 1 Cl is now 3.25 Å away), and 2 O atoms have moved 1.4 to 1.8 Å off their sites.", "HSE06 often makes so wide a gap too narrow, by a few tenths of an eV or, in the widest, by over 2 eV, so levels may lie further from one edge or both than is given, and one just inside the true gap may be missed."], "on_the_method": {"known_error": "Twenty donors' levels were 0.13 eV from measured ones on average, but the eight deeper than 0.1 eV were 0.3 off and the worst 1.2."}}, "run_times": {"this_property": ["Our DFT code, r²SCAN single point (24 atoms, 24 k-points): 25 s on 4 vCPUs (Intel Xeon).", "Our DFT code, HSE06 single point with band energies (24 atoms, 3×3×3 k-mesh, bands at 3 k-points): 4.9 min on 16 vCPUs (Intel Xeon).", "Our DFT code, r²SCAN single point with band energies (24 atoms, 54 k-points, bands at 4 k-points): 47 s on 4 vCPUs (Intel Xeon).", "Our DFT code, r²SCAN DFPT Γ-point phonons, permittivity and Born charges with their ground state (24 atoms, 24 k-points, 32-point k-mesh for the field's response in a reduced basis): 9.6 min on 16 vCPUs (AMD EPYC).", "pydefect, finite-size charge corrections, 25 runs: 1 to 3 s each on 4 vCPUs (AMD EPYC), summing to 55 s.", "Its runs, timed or not, include those on the perfect crystal, and the semilocal search for the defect's structures."]}}